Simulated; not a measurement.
{"formula": "Y12Cu6Bi", "space_group": "Im-3", "property": "magnetic ground state among collinear orders", "method": {"name": "r²SCAN", "program": "dft", "known_error": "On metals with no moment on V to Ni or in an f shell in our tests, it told rightly whether a magnet has a net moment or is an antiferromagnet in 4 of 7, gave moments to 7 of 18 that have no magnetic order, and made weak magnets' moments several times too large. Its competing phases and elements may have used any of our builds. Put on one zero, their energies agreed within 0.13 meV per atom in nine of ten, but about one magnetic run in fifty ended in another state."}, "notes": ["The values with spin–orbit coupling rest on a further run, with no atom moved and the spins started along c. All the others leave it out.", "The polarisation is averaged over about 0.1 eV.", "This is the lowest state found from seven collinear starts."], "caution": "Some of these results are doubtful; see the notes after them.", "values": {"magnetic_order": "ferromagnetic", "kind_of_order_is_decided_in_this_method": false, "net_moment_μB_per_formula_unit": 1.19, "magnetisation_T": 0.028, "spin_polarisation_at_fermi_level_percent": 27, "with_spin_orbit": {"net_spin_moment_μB_per_formula_unit": 1.31}, "without_it_on_the_same_k_points": {"net_spin_moment_μB_per_formula_unit": 1.34}}, "structure": {"cell": {"a": 9.935}, "sites": [["Y", "24g", 0, 0.1893, 0.305], ["Cu", "12e", 0.1212, 0, 0.5], ["Bi", "2a", 0, 0, 0]], "relaxed_in": "r²SCAN", "starting_structure": "a calculated one from the Alexandria database"}, "ground_state": {"method": "r²SCAN", "program": "dft", "energy_above_hull_meV_per_atom": 23}, "notes_on_the_results": {"notes": ["Its moments are too faint for the states to be ranked, so the kind of order isn't decided.", "The moment lies between the atoms. DFT often gives a metal weak moments that the real one lacks, so this one's may not be real."]}}